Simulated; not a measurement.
{"formula": "Au2SnS3", "space_group": "Cmc2_1", "property": "Mössbauer parameters", "of": {"nucleus": "197Au"}, "method": {"name": "r²SCAN+rVV10", "program": "dft", "known_error": "Those of linear gold(I) were 11 to 38% too small, and those of square-planar gold(III) up to 1.9 mm/s off, most of all where the measured one is near zero."}, "notes": ["Spin–orbit coupling is left out, which can move the gradients at and beside Au and Sn. In our tests it moved some heavy elements' by next to nothing, and Bi's in Bi₂Se₃ by over half.", "The remaining notes are on the crystal's structure and ground state.", "The gap in r²SCAN+rVV10 is typically 20 to 30% too narrow, by our tests."], "caution": "The crystal's structure or ground state is in some doubt; see the notes after the results.", "values": {"sites": {"Au": {"isomer_shift_mm_per_s": null, "quadrupole_splitting_mm_per_s": -5.15, "Vzz_1e21_V_per_m2": -47.9, "asymmetry": 0.29, "Vzz_axis": "towards a neighbouring S"}}}, "structure": {"cell": {"a": 11.494, "b": 8.135, "c": 6.391}, "sites": [["Au", "8b", 0.1495, 0.0057, 0], ["Sn", "4a", 0, 0.3532, 0.3381], ["S", "4a", 0, 0.3658, 0.7202], ["S", "8b", 0.1757, 0.2013, 0.2564]], "relaxed_in": "r²SCAN+rVV10", "starting_structure": "a calculated one from the Alexandria database"}, "ground_state": {"method": "r²SCAN+rVV10", "program": "dft", "energy_above_hull_meV_per_atom": 94, "magnetic_order": "none"}, "notes_on_the_results": {"notes": ["The parameters are for atoms at rest. Velocities are for the γ ray of 77.3 keV. The splitting has the sign of eQVzz, for the ground level's tabulated quadrupole moment Q of +547 mb (Stone, IAEA, INDC(NDS)-0833, 2021).", "At Au the isomer shift comes out as +1.82 mm/s.", "By Löwdin's projections in the DFT code, Au's d orbitals hold 9.69 electrons, and dxy + dx²−y² − (dxz + dyz)/2 − dz² is +0.23, with z along the axis of Vzz. These counts move charge from anions to cations, so they compare only between sites with like neighbours, and to about 0.03 electron. A positive imbalance makes Vzz more positive, but uneven p orbitals, which aren't counted, often outweigh it.", "The isomer shift is against a source in Pt, from the density at the nucleus by a straight line that is fitted to the measured shifts of 12 sites. It misses those by nearly a fifth of their range, so the shift isn't given as a value.", "The remaining notes are on the crystal's structure and ground state.", "The crystal's relaxation moved far from the starting structure.", "Learned potentials relaxed some other structures of this formula and put them higher, and DFT didn't calculate them, so one may still be lower."]}, "run_times": {"this_property": ["r²SCAN+rVV10 single point with electric field gradients (12 atoms, 144 k-points): 40 s on 4 vCPUs (Intel Xeon).", "r²SCAN+rVV10 single point (12 atoms, 144 k-points): 42 s on 4 vCPUs (AMD EPYC).", "Together these used 5.5 vCPU-minutes."]}}